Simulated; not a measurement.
{"formula": "Rb2GdDyO4", "space_group": "P-3m1", "property": "relaxed structure and formation energy", "method": {"name": "r²SCAN", "program": "our DFT code", "known_error": "On compounds of trivalent lanthanides with 4f in the core in our tests, it missed measured volumes by 1.5% and five formation enthalpies by 0.1 eV per atom on average. Its competing phases and elements may have used any of our builds. Put on one zero, their energies agreed within 0.13 meV per atom in nine of ten, but about one magnetic run in fifty ended in another state."}, "notes": ["A learned potential took the relaxation's first steps, and DFT finished it. No distortion of lower symmetry was looked for, except any that an order of spins or orbitals brings, so the crystal may be unstable against one.", "The hull is built from a list of measured and predicted phases of these elements, in the same method. Most of those were relaxed by a learned potential and then loosely by DFT, which in a few left the potential's cell as it was.", "A label such as O1 counts that element's sites, in the structure's order.", "Our list of phases has no other structure of this formula, so none was compared.", "Dy is calculated as trivalent, with its 4f electrons held in the core, so their moment and levels are left out. Its PAW file is pslibrary's, regenerated with an added f projector that was set by agreement with VASP.", "Holding 4f in the core leaves false steps in formation energy from one lanthanide to the next. In our tests against measurement, and relative to La₂O₃, the sesquioxides in plain r²SCAN are bound too weakly by 0.4 eV for each Pr, 0.25 for Nd and 0.1 for Sm, and too strongly by up to 0.1 for Tb to Er and 0.2 for Tm. Gd's and Lu's, with 4f in the valence, are 0.15 and 0.2 too weak on that scale. The steps are smaller in alloys. The energy above the hull mostly cancels these steps. A frozen 4f shell overstates the lanthanides' contraction. In our r²SCAN tests against measured cells, insulators' volumes were typically 2% too large with Pr or Nd and 1 to 2% too small with Dy to Tm, against 0.5% too large with Y, La or Lu.", "Its gap is called direct or indirect in the zone of the magnetic cell, which is twice as large as the crystal's primitive cell and folds its bands.", "The gap in r²SCAN is usually too narrow, but the 4f levels that are left out, above all Pr's and Tb's, can really lie inside a wide gap, and make the real one narrower still.", "r²SCAN can choose the wrong magnetic order, or give one to a crystal that really has none."], "values": {"formation_energy_eV_per_atom": -2.919, "energy_above_hull_meV_per_atom": 2, "band_gap_eV": 4.06, "gap_is_direct": true, "least_direct_gap_eV": 4.06, "density_g_per_cm3": 6.64, "volume_Å3_per_atom": 17.34, "magnetic_order_without_the_4f_moments_of_Dy": "antiferromagnetic", "kind_of_order_is_decided_in_this_method": true, "net_moment_without_the_4f_moments_of_Dy_μB_per_formula_unit": 0.0, "dimensions_of_bonding": 3, "is_polar": false, "nearest_neighbours_Å": {"Dy–O": 2.32, "Gd–O": 2.34, "Rb–O": 2.92}, "neighbours": {"Rb": "6 O at 2.92 Å [RbO₆ trigonal prism]", "Gd": "6 O at 2.34 Å [GdO₆ octahedron, angles 83 to 97°]", "Dy": "6 O at 2.32 Å [DyO₆ octahedron, angles 82 to 98°]", "O1": "3 Dy at 2.32 Å and 3 Rb at 2.92 Å", "O2": "3 Gd at 2.34 Å and 3 Rb at 2.92 Å"}, "shortest_distances_of_other_pairs_Å": {"Rb–Rb": 3.51, "Gd–Gd": 3.51, "Dy–Dy": 3.51, "Rb–Dy": 3.82, "Rb–Gd": 3.85}, "lowest_mixture_of_other_formulas": [{"formula": "RbDyO2", "space_group": "P6_3/mmc", "share_of_atoms": 0.5, "formation_energy_eV_per_atom": -2.978, "structure_is_by_analogy": true}, {"formula": "RbGdO2", "space_group": "R-3m", "share_of_atoms": 0.5, "formation_energy_eV_per_atom": -2.863, "structure_is_from": "the Materials Project"}], "energy_above_that_mixture_meV_per_atom": 2}, "structure": {"cell": {"a": 3.507, "c": 13.025}, "sites": [["Rb", "2d", "1/3", "2/3", 0.2514], ["Gd", "1a", 0, 0, 0], ["Dy", "1b", 0, 0, 0.5], ["O", "2d", "1/3", "2/3", 0.587], ["O", "2d", "1/3", "2/3", 0.9098]], "relaxed_in": "r²SCAN", "before_relaxation": {"source": "a calculated one from the Open Quantum Materials Database", "space_group": "P-3m1", "cell": {"a": 3.495, "c": 12.921}, "sites": [["Rb", "2d", "1/3", "2/3", 0.2506], ["Gd", "1a", 0, 0, 0], ["Dy", "1b", 0, 0, 0.5], ["O", "2d", "1/3", "2/3", 0.5884], ["O", "2d", "1/3", "2/3", 0.9093]]}}, "notes_on_the_results": {"notes": ["Through its 6 O, Gd shares edges with 6 Gd. Through its 6 O, Dy shares edges with 6 Dy. That count leaves out Rb.", "The formation energy is relative to bcc Rb, ferromagnetic hcp Gd, hcp Dy (taken without spin, though weak 5d moments would lower that metal by about 20 meV per atom in r²SCAN with 4f frozen) and O₂ molecules.", "The RbDyO₂ in the mixture lies 2 meV per atom below a measured form, which is in space group R-3m (COD 1528048)."]}, "run_times": {"relaxation_and_ground_state": ["The learned potential PET-OMat, first guess at the structure, which DFT may not use (8 atoms): 8 s on 4 vCPUs (AMD EPYC).", "Our DFT code, r²SCAN single point, 8 runs (spin-polarised): from 4 s (8 atoms, 96 k-points, light settings) to 11 s (8 atoms, 576 k-points) on 4 vCPUs, summing to 60 s.", "Our DFT code, r²SCAN single point, 3 runs (spin-polarised): from 9 s (32 atoms, 24 k-points, light settings) to 28 s (16 atoms, 288 k-points) on 16 vCPUs, summing to 56 s.", "Our DFT code, r²SCAN relaxation (8 atoms, 98 k-points, spin-polarised, 7 steps): 10 s on 4 vCPUs (AMD EPYC).", "Our DFT code, r²SCAN single point with band energies, 2 runs (16 atoms, 288 k-points, spin-polarised): 17 s (bands at 72 k-points) and 38 s (bands at 17 k-points) on 16 vCPUs.", "Together these used 35 vCPU-minutes."]}}